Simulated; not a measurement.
{"series": "Si on C's site in different crystals", "what_changes": "the host, in order of its band gap", "about": "These values are gathered from the members' own records, and the series may have further members that aren't given here. A pair of members is compared in the methods that have both. The methods disagree on it if two put it in opposite orders, each by more than any stated margin, and it's otherwise too close to tell if one is within that margin. Signs are counted likewise. A percentage is null where the mean size is within the margin. Agreement between methods doesn't show that they're right.", "quantities": [{"quantity": "formation energy from the elements at 0 K, with the Fermi level in mid-gap, in eV", "methods_and_checks": ["The guest comes from its element at 0 K, and any atom that it replaces returns to its own, so no compound limits their chemical potentials. The Fermi level is in the middle of HSE06's gap, and each method has its own lowest charge there. The elements have r²SCAN's structures and magnetic orders in each method, but for weak moments and moves worth under 0.05 eV, and any change that r²SCAN found in a larger supercell is added in each. Unless it's noted otherwise, the r²SCAN and rev-vdW-DF2 values are VASP's, shifted by our DFT code's difference from it on single points in r²SCAN. The HSE06 value comes from the same code and supercells as its levels, with no dispersion forces. The rev-vdW-DF2 value comes from single points in VASP on r²SCAN's structures and spins, at each charge within 0.5 eV of the lowest in r²SCAN. HSE06's and rev-vdW-DF2's formation energies haven't been checked against measurements."], "members": [{"member": "B4C (Cm)", "r²SCAN": 1.4, "HSE06": 1.34, "rev-vdW-DF2": 1.44}, {"member": "C (Fd-3m)", "r²SCAN": 4.22, "HSE06": 4.14, "rev-vdW-DF2": 4.36}], "agreement": {"margin": 0.1, "all methods": {"on_each_member's_sign": {"agree": 2, "disagree": 0}, "on_each_pair's_order": {"agree": 1, "disagree": 0}}, "HSE06 against r²SCAN": {"on_each_member's_sign": {"agree": 2, "disagree": 0}, "on_each_pair's_order": {"agree": 1, "disagree": 0}, "mean_difference": -0.07, "mean_absolute_difference_as_percent_of_the_mean_size": 2.5, "mean_absolute_difference_in_changes_between_members_as_percent_of_their_mean_size": 0.7}, "rev-vdW-DF2 against r²SCAN": {"on_each_member's_sign": {"agree": 2, "disagree": 0}, "on_each_pair's_order": {"agree": 1, "disagree": 0}, "mean_difference": 0.09, "mean_absolute_difference_as_percent_of_the_mean_size": 3.2, "mean_absolute_difference_in_changes_between_members_as_percent_of_their_mean_size": 3.5}}}]}